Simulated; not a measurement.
{"formula": "C13H10ClI2N", "space_group": "C2/c", "property": "orbital make-up of the electronic states", "method": {"name": "r²SCAN+rVV10, with Löwdin's projections of the states", "program": "our DFT code", "known_error": "In our tests on 61 crystals, our DFT code and VASP agreed within 0.05 eV on a centre and 1 point on a share nine times in ten, but another choice of orbitals often changes a share by 10 to 60% of itself, and typically moves a centre by 0.1 eV, or by 0.3 for an early metal's d and 0.7 for a metal's p."}, "notes": ["Our DFT code projects the states on free atoms' orbitals, made orthogonal by Löwdin's method, and our own script averages over energy, so counts and shares are approximate.", "A shell's centre is the mean energy of the middle 80% of its filled states, over all its element's atoms, and its marks are the means around their 10% and 90% points. Its count includes its share of the bonds, so a formally empty shell has one too.", "Energies are from the valence-band top, and states are counted down to −12 eV. A shell may have gaps between its marks, so its centre is a mean and needn't be a level. Weight in a distant band can pull a mark far out, and the centre too.", "The shares of the highest filled and the lowest empty state are means over any states that are degenerate with them. Those within 0.3 eV can differ, since a flatter band nearby can outweigh that state.", "The rest of the states lies in shells that aren't named, such as most elements' outer s, or in no orbital, as between the atoms.", "These states are calculated without spin–orbit coupling, which would split I 5p.", "The remaining notes are on the crystal's structure and ground state.", "With spin–orbit coupling a gap in r²SCAN+rVV10 is usually too narrow, so it needn't be nearer the real one than the gap without."], "caution": "Some of these results are doubtful; see the notes after them.", "structure": {"cell": {"a": 10.072, "b": 17.992, "c": 8.808, "beta": 122.33}, "sites": [["C", "4e", 0, 0.0606, 0.25], ["C", "8f", 0.1067, 0.0225, 0.4067], ["C", "8f", 0.107, 0.0569, 0.9027], ["C", "8f", 0.1788, 0.4401, 0.791], ["C", "8f", 0.1796, 0.4814, 0.2828], ["C", "8f", 0.2163, 0.0592, 0.5692], ["C", "8f", 0.217, 0.0977, 0.055], ["H", "4e", 0, 0.1209, 0.25], ["H", "4e", 0, 0.8496, 0.25], ["H", "8f", 0.0942, 0.4084, 0.6739], ["H", "8f", 0.096, 0.453, 0.159], ["H", "8f", 0.2154, 0.1195, 0.5727], ["H", "8f", 0.2193, 0.1579, 0.0496], ["N", "4e", 0, 0.9077, 0.25], ["I", "8f", 0.0005, 0.2757, 0.092], ["Cl", "4e", 0, 0.7365, 0.25]], "relaxed_in": "r²SCAN+rVV10", "starting_structure": "a measured one from the Crystallography Open Database"}, "values": {"filled_shells": {"C 2p": {"electrons_per_atom": 2.8, "centre_eV": -5.24, "lower_mark_eV": -9.8, "upper_mark_eV": -1.6}, "H 1s": {"electrons_per_atom": 0.7, "centre_eV": -6.12, "lower_mark_eV": -10.0, "upper_mark_eV": -3.6}, "N 2p": {"electrons_per_atom": 3.5, "centre_eV": -7.09, "lower_mark_eV": -11.6, "upper_mark_eV": -2.2}, "I 5p": {"electrons_per_atom": 5.0, "centre_eV": -1.35, "lower_mark_eV": -3.6, "upper_mark_eV": -0.2}, "Cl 3p": {"electrons_per_atom": 5.6, "centre_eV": -1.4, "lower_mark_eV": -3.0, "upper_mark_eV": -0.5}}, "shares_within_0.3_eV_of_the_valence_band_top_percent": {"I 5p": 79, "Cl 3p": 15, "C 2p": 4, "N 2p": 1, "the rest": 1}, "shares_within_0.3_eV_of_the_conduction_band_bottom_percent": {"C 2p": 84, "N 2p": 10, "I 5p": 4, "the rest": 2}, "shares_of_the_highest_filled_state_percent": {"I 5p": 81, "Cl 3p": 17, "C 2p": 1}, "shares_of_the_lowest_empty_state_percent": {"C 2p": 89, "N 2p": 8, "the rest": 2}}, "ground_state": {"method": "r²SCAN+rVV10", "program": "our DFT code", "energy_above_hull_meV_per_atom": 158, "magnetic_order": "none"}, "notes_on_the_results": {"notes": ["What a shell has below the lowest energy that is counted, as in the 2s bands of N, O and F, is left out, so its count can be short. That limit may run through a band here, so the marks and centres of N 2p may depend on it.", "The remaining notes are on the crystal's structure and ground state.", "In our tests on crystals of molecules, so narrow a gap in r²SCAN+rVV10 was typically 25 to 40% narrower than HSE06's, which may itself be too narrow."]}, "run_times": {"this_property": ["Our DFT code, r²SCAN+rVV10 single point with density of states (54 atoms, 4×4×4 k-mesh, 8×8×8 k-mesh for the density of states): 2.2 min on 16 vCPUs (AMD EPYC)."]}}